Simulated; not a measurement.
{"formula": "MnAuSn2", "space_group": "P-3m1", "property": "magnetic moments under pressure", "method": {"name": "r²SCAN, from cells of slightly less and more volume with the shape and atoms relaxed, at 0 K", "program": "dft", "known_error": "In our tests of r²SCAN on three strongly magnetic metals, the net moment's fall with pressure was within 12% of the measured one in two of them, but three times too small in YFe₂, and in 29 crystals whose d ln m/d ln V was 1 or more, another meta-GGA found no magnetic order in half, and typically differed by a factor of two in the rest."}, "notes": ["The values leave out spin–orbit coupling.", "The remaining notes are on the crystal's structure and ground state.", "r²SCAN puts grey tin, the reference for Sn, about 0.1 eV per atom too far below white tin, the metal (against the real difference in Mehl et al., arXiv:2010.07168). So a metal's formation energy can be about 0.1 eV too high for each Sn atom, as our fit to measured intermetallics also finds, with a wide scatter. That changes its energy above the hull only where elemental Sn is a competing phase.", "r²SCAN can give a metal moments that are too large, or that the real one lacks, and can choose the wrong order."], "values": {"log_moment_slope_with_log_volume": 0.69, "hydrostatic_bulk_modulus_GPa": 70.5}, "structure": {"cell": {"a": 4.327, "c": 5.414}, "sites": [["Mn", "1a", 0, 0, 0], ["Au", "1b", 0, 0, 0.5], ["Sn", "2d", "1/3", "2/3", 0.2522]], "relaxed_in": "r²SCAN", "starting_structure": "a guess, made by putting other elements into another crystal's structure, and relaxing or resizing it with learned potentials"}, "ground_state": {"method": "r²SCAN", "program": "dft", "energy_above_hull_meV_per_atom": 84, "magnetic_order": "antiferromagnetic"}, "notes_on_the_results": {"notes": ["With 2% less and more volume (steps of 0.02 in ln V), and the shape and atoms relaxed, in the same magnetic order, the pressure changes by +1.49 and −1.33 GPa, which is a bulk modulus of 70.5 GPa. Each 1% of volume changes a by 0.37% and c by 0.26%.", "The integral of the spin density's size, which is 1.14 μB per atom, changes by −1.40% when squeezed and by +1.35% when stretched, so d ln m/d ln V is 0.69."]}, "run_times": {"this_property": ["r²SCAN relaxation in a fixed cell, 5 runs (8 atoms, 576 k-points, spin-polarised): from 12 s to 42 s (both of those: 3 steps) on 16 vCPUs, summing to 2.2 min."]}}